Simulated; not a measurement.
{"formula": "SrBi2O6", "space_group": "P-31m", "property": "relaxed structure and ground state", "method": {"name": "AM05", "program": "VASP 6.6.1", "in_general": "The crystal is relaxed with density functional theory in VASP, a plane-wave PAW code, using AM05, a GGA functional, with spin. DFT starts from a learned potential's guess (PET-MAD or PET-OMat) where that lies near the starting structure, and from the starting structure too where the guess goes far. A few collinear magnetic orders are tried wherever a moment survives, and the relaxation keeps the starting symmetry unless such an order lowers it. All this is at 0 K, for perfectly ordered crystals, without zero-point energy, spin–orbit coupling, a Hubbard U or long-range dispersion forces. VASP gives the energies, forces and stresses, and our own optimiser moves the atoms and the cell, with the stress corrected for the finite cutoff."}, "values": {"volume_Å3_per_atom": 16.19, "density_g_per_cm3": 6.86, "band_gap_eV": 1.35, "least_direct_gap_eV": 1.63, "magnetic_order": "none"}, "structure": {"cell": {"a": 5.577, "c": 5.408}, "sites": [["Sr", "1a", 0, 0, 0], ["Bi", "2d", "1/3", "2/3", 0.5], ["O", "6k", 0.3701, 0, 0.2828]], "relaxed_in": "AM05", "starting_structure": "a measured one from the Crystallography Open Database", "before_relaxation": {"space_group": "P-31m", "cell": {"a": 5.541, "c": 5.34}, "sites": [["Sr", "1a", 0, 0, 0], ["Bi", "2d", "1/3", "2/3", 0.5], ["O", "6k", 0.3722, 0, 0.2764]]}}, "measured": ["Measured at an unlisted temperature: a = 5.541 Å and c = 5.340 Å (Kumada et al., Journal of Asian Ceramic Societies 2, 150, 2014; COD 1544910). The relaxed volume is 2.6% larger. In the measured cell, the relaxed fractional coordinates put every atom within 0.04 Å of its measured place."], "notes_on_the_results": {"notes": ["Relaxed SrBi₂O₆: space group P-31m, 9 atoms in the primitive cell, 16.19 Å³ per atom, 6.86 g/cm³", "Neighbours: Sr has 6 O at 2.57 Å [SrO₆ octahedron]. Bi has 6 O at 2.12 Å [BiO₆ octahedron, angles 81 to 95°]. O has 2 Bi at 2.12 Å (99° apart) and 1 Sr at 2.57 Å. The shortest Bi–Bi distance is 3.22 Å.", "Elemental O couldn't be calculated in AM05, so there is no formation energy.", "Magnetism: no moments survive from a start with parallel spins.", "Band gap (AM05): 1.35 eV, indirect, from a point near k = (0.34, 0.33, 0.24) to Γ. The least direct gap is 1.63 eV, at Γ. Here k is in the reciprocal axes of the conventional cell."]}, "run_times": {"this_calculation": ["VASP, AM05 single point, 2 runs (9 atoms): 27 s (150 k-points) and 46 s (4×4×4 k-mesh, spin-polarised, light settings) on 16 vCPUs.", "The learned potential PET-OMat, finite-difference Hessian to precondition DFT's relaxation (9 atoms): 11 s on 4 vCPUs (AMD EPYC).", "VASP, AM05 relaxation (9 atoms, 4×4×4 k-mesh, 3 steps): 57 s on 16 vCPUs (AMD EPYC).", "VASP, AM05 single point with band energies (9 atoms, 80 k-points, bands at 102 k-points): 78 s on 16 vCPUs (AMD EPYC).", "Together these used 56 vCPU-minutes."]}}